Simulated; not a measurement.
{"formula": "Zr2ZnGe2", "space_group": "C2/m", "property": "Bader charges", "method": {"name": "r²SCAN, with Bader's analysis of the density", "program": "our DFT code", "known_error": "In our tests on over 100 crystals, our DFT code's and VASP's mean charges of an element differed by 0.01 e in the median, and by about 0.3 e at most, in perchlorates, where our DFT code's match a calculation with all the electrons."}, "notes": ["Sites are numbered by element in the order of the structure's list, and are given only where an element's atoms differ by 0.05 e or more.", "A Bader charge is not an oxidation state: in a salt it's usually smaller, and in an alloy it also counts how the atoms share the space.", "Our own script averages the atoms' charges, and gives any maximum of the density on a bond between two like atoms of a non-metal or metalloid to those atoms.", "Electrons between the atoms, as in an electride, count as an atom's unless the density has a maximum there."], "values": {"mean_charges_e": {"Zr": 1.34, "Zn": -0.31, "Ge": -1.18}, "charges_of_unlike_sites_e": {"Ge1": -0.99, "Ge2": -1.38}, "mean_basin_volumes_Å3": {"Zr": 15.8, "Zn": 15.1, "Ge": 21.1}}, "structure": {"cell": {"a": 10.353, "b": 3.917, "c": 9.764, "beta": 116.05}, "sites": [["Zr", "4i", 0.0135, 0, 0.1772], ["Zr", "4i", 0.1908, 0, 0.6071], ["Zn", "4i", 0.2976, 0, 0.171], ["Ge", "4i", 0.3578, 0, 0.9373], ["Ge", "4i", 0.4595, 0, 0.6063]], "relaxed_in": "r²SCAN", "starting_structure": "a calculated one from the Alexandria database"}, "ground_state": {"method": "r²SCAN", "program": "our DFT code", "energy_above_hull_meV_per_atom": 40, "magnetic_order": "none"}, "run_times": {"this_property": ["Our DFT code, r²SCAN single point with Bader charges (10 atoms, 540 k-points): 20 s on 16 vCPUs (AMD EPYC)."]}}